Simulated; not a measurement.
{"formula": "Na2NiH6", "space_group": "Fm-3m", "property": "relaxed structure and formation energy", "method": {"name": "r²SCAN", "program": "dft", "known_error": "On compounds other than oxides and halides in our tests, it missed measured formation enthalpies by 0.06 eV per atom and volumes by 1.6% on average. Its competing phases and elements may have used any of our builds. Put on one zero, their energies agreed within 0.13 meV per atom in nine of ten, but about one magnetic run in fifty ended in another state."}, "notes": ["A learned potential took the relaxation's first steps, and DFT finished it. No distortion of lower symmetry was looked for, except any that an order of spins or orbitals brings, so the crystal may be unstable against one.", "The hull is built from a list of measured and predicted phases of these elements, in the same method. Most of those were relaxed by a learned potential and then loosely by DFT, which in a few left the potential's cell as it was.", "In our tests the cohesive energies of 22 transition metals missed by 0.4 eV per atom on average, and a compound carries its elements' errors in proportion.", "The formation energy leaves out zero-point energy, which matters with so much hydrogen.", "The formation energy is relative to bcc Na, ferromagnetic fcc Ni and H₂ molecules.", "Our list of phases has no other structure of this formula, so none was compared.", "The gap in r²SCAN is typically 20 to 30% too narrow, by our tests."], "values": {"formation_energy_eV_per_atom": -0.247, "energy_above_hull_meV_per_atom": 0, "cohesive_energy_eV_per_atom": 2.56, "band_gap_eV": 3.43, "gap_is_direct": false, "least_direct_gap_eV": 3.69, "density_g_per_cm3": 2.11, "volume_Å3_per_atom": 9.66, "magnetic_order": "none", "dimensions_of_bonding": 3, "is_polar": false, "nearest_neighbours_Å": {"Ni–H": 1.49, "Na–H": 2.5}, "neighbours": {"Na": "12 H at 2.50 Å [distorted NaH₁₂ cuboctahedron]", "Ni": "6 H at 1.49 Å [NiH₆ octahedron]", "H": "1 Ni at 1.49 Å and 4 Na at 2.50 Å"}, "shortest_distances_of_other_pairs_Å": {"Na–Ni": 3.05, "Na–Na": 3.52}, "lowest_mixture_of_other_formulas": [{"formula": "Na2NiH5", "space_group": "P4/mmm", "share_of_atoms": 0.889, "formation_energy_eV_per_atom": -0.253, "structure_is_from": "Alexandria"}, {"formula": "H2", "share_of_atoms": 0.111}], "energy_above_that_mixture_meV_per_atom": -23}, "structure": {"cell": {"a": 7.033}, "sites": [["Na", "8c", 0.25, 0.25, 0.25], ["Ni", "4a", 0, 0, 0], ["H", "24e", 0.2118, 0, 0]], "relaxed_in": "r²SCAN", "before_relaxation": {"source": "a calculated one from the Alexandria database", "space_group": "Fm-3m", "cell": {"a": 7.079}, "sites": [["Na", "8c", 0.25, 0.25, 0.25], ["Ni", "4a", 0, 0, 0], ["H", "24e", 0.2129, 0, 0]]}}, "notes_on_the_results": {"notes": ["Through its 12 H, Na shares faces with 6 Na and 4 Ni, and corners with 12 Na. Through its 6 H, Ni shares faces with 8 Na.", "The relaxed crystal is itself among the listed phases, one built by analogy with a form of Na₂PtH₆.", "No moments survive from a start with parallel spins.", "The band gap is indirect, from a point near k = (0.39, 0.39, 0) to X. The least direct gap lies at X. Here k is in the reciprocal axes of the conventional cell."]}, "run_times": {"relaxation_and_ground_state": ["The learned potential PET-OMat, first guess at the structure, which DFT may not use (9 atoms): 6 s on 4 vCPUs (AMD EPYC).", "r²SCAN single point, 2 runs (9 atoms): 6 s (432 k-points) and 8 s (5×5×5 k-mesh, spin-polarised) on 4 vCPUs (Intel Xeon).", "r²SCAN relaxation (9 atoms, 5×5×5 k-mesh, 5 steps): 9 s on 4 vCPUs (Intel Xeon).", "r²SCAN single point with band energies, 3 runs (9 atoms, 5×5×5 k-mesh): from 5 s (bands at 17 k-points) to 7 s (bands at 22 k-points) on 4 vCPUs (Intel Xeon), summing to 19 s.", "Together these used 3.2 vCPU-minutes."]}}